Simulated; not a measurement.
{"formula": "Y2AgGa2", "space_group": "C2/m", "property": "Bader charges", "method": {"name": "r²SCAN, with Bader's analysis of the density", "program": "our DFT code", "known_error": "In our tests on over 100 crystals, our DFT code's and VASP's mean charges of an element differed by 0.01 e in the median, and by about 0.3 e at most, in perchlorates, where our DFT code's match a calculation with all the electrons."}, "notes": ["Sites are numbered by element in the order of the structure's list, and are given only where an element's atoms differ by 0.05 e or more.", "A Bader charge is not an oxidation state: in a salt it's usually smaller, and in an alloy it also counts how the atoms share the space.", "Our own script averages the atoms' charges, and gives any maximum of the density on a bond between two like atoms of a non-metal or metalloid to those atoms.", "Electrons between the atoms, as in an electride, count as an atom's unless the density has a maximum there."], "structure": {"cell": {"a": 10.744, "b": 4.417, "c": 10.555, "beta": 117.71}, "sites": [["Y", "4i", 0.014, 0, 0.3296], ["Y", "4i", 0.1834, 0, 0.1046], ["Ag", "4i", 0.2749, 0, 0.6523], ["Ga", "4i", 0.3668, 0, 0.4332], ["Ga", "4i", 0.4731, 0, 0.1096]], "relaxed_in": "r²SCAN", "starting_structure": "a calculated one from the Alexandria database"}, "values": {"mean_charges_e": {"Y": 1.62, "Ag": -1.02, "Ga": -1.12}, "charges_of_unlike_sites_e": {"Y1": 1.65, "Y2": 1.6, "Ga1": -0.67, "Ga2": -1.56}, "mean_basin_volumes_Å3": {"Y": 17.3, "Ag": 24.6, "Ga": 25.8}}, "ground_state": {"method": "r²SCAN", "program": "our DFT code", "energy_above_hull_meV_per_atom": 25, "magnetic_order": "none"}, "run_times": {"this_property": ["Our DFT code, r²SCAN single point with Bader charges (10 atoms, 480 k-points): 17 s on 16 vCPUs (AMD EPYC)."]}}